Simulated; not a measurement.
{"formula": "Ru2ZnGa2", "space_group": "P4/mbm", "property": "Mössbauer parameters", "of": {"nucleus": "99Ru"}, "method": {"name": "r²SCAN", "program": "dft", "known_error": "In our tests its isomer shifts missed 11 measured ones by 0.06 mm/s on average, of a range of 1.9."}, "notes": ["The parameters are for atoms at rest. Velocities are for the γ ray of 89.4 keV. The coupling is eQVzz, for the excited level's tabulated quadrupole moment Q of +231 mb (Stone, IAEA, INDC(NDS)-0833, 2021).", "The isomer shift is against Ru metal, from the density at the nucleus by a straight line that is fitted to the measured shifts of 11 sites. Four of those are complex ions, which we calculated in salts of our own choice. We haven't compared this nucleus's calculated couplings with measured ones."], "caution": "The crystal's structure or ground state is in some doubt; see the notes after the results.", "structure": {"cell": {"a": 6.688, "c": 3.25}, "sites": [["Ru", "4g", 0.1514, 0.6514, 0], ["Zn", "2a", 0, 0, 0], ["Ga", "4h", 0.3523, 0.8523, 0.5]], "relaxed_in": "r²SCAN", "starting_structure": "a calculated one from the Alexandria database"}, "values": {"sites": {"Ru": {"isomer_shift_mm_per_s": -0.62, "quadrupole_coupling_mm_per_s": 0.15, "Vzz_1e21_V_per_m2": 1.93, "asymmetry": 0.05, "Vzz_axis": "along c"}}}, "ground_state": {"method": "r²SCAN", "program": "dft", "energy_above_hull_meV_per_atom": 46, "magnetic_order": "none"}, "notes_on_the_results": {"notes": ["By Löwdin's projections, Ru's d orbitals hold 7.68 electrons, and dxy + dx²−y² − (dxz + dyz)/2 − dz² is +0.21, with z along the axis of Vzz. These counts move charge from anions to cations, so they compare only between sites with like neighbours, and to about 0.03 electron. A positive imbalance makes Vzz more positive, but uneven p orbitals, which aren't counted, often outweigh it.", "The remaining notes are on the crystal's structure and ground state.", "The ground state's bands, in r²SCAN, touch or overlap only slightly, and that functional can close a real gap."]}, "run_times": {"this_property": ["r²SCAN single point with electric field gradients (10 atoms, 2,592 k-points): 22 s on 16 vCPUs (AMD EPYC).", "r²SCAN single point with electric field gradients (10 atoms, 1,274 k-points): 32 s on 4 vCPUs (AMD EPYC).", "r²SCAN single point (10 atoms, 648 k-points): 26 s on 4 vCPUs (AMD EPYC).", "Together these used 9.7 vCPU-minutes."]}}